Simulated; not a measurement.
{"formula": "InGa6", "space_group": "P4/nbm", "property": "optical response and colour of a metal", "method": {"name": "r²SCAN", "program": "dft", "known_error": "In our tests on 21 metals, its reflectance near 633 nm missed the measured one by 4 percentage points in the median, but by 19 to 28 in copper, TiN and AuAl₂, and in an earlier test by 38 in VN."}, "notes": ["The spectrum is that of independent particles, without local fields or spin–orbit coupling. The free electrons' damping isn't calculated, but taken as 0.1 eV. The transitions between bands are smeared by 0.1 eV, and their lifetimes, which would smooth peaks and dips, are left out.", "A reflectance is a flat surface's at normal incidence, and the colour is that of its mirror reflection in daylight. They and ε are means over polarisations. The film is free-standing and has that mean ε, and the sunlight is AM1.5G. The sphere is far smaller than the wavelength, and a value for a range is a mean over photon energy.", "The lowest plasmon is taken as the first energy at which ε₁ rises through zero with an ε₂ under 2, or under 5 if that zero is sharp. The strongest peak of energy loss can lie far higher. Over 8 eV ε₁ often grazes zero, so the plasmon can be many eV wide, and another zero could have counted. Its energy hasn't been tested against measurement."], "values": {"unscreened_plasma_energy_of_free_electrons_eV": 6.11, "least_unscreened_plasma_energy_over_polarisations_eV": 5.9, "polarisation_of_plasmon_and_onset": "none, as they are those of the mean ε", "lowest_plasmon_eV": 13.26, "interband_onset_eV": null, "reflectance_percent": {"450 nm": 86, "550 nm": 86, "633 nm": 86, "650 nm": 85}, "permittivity_at_633_nm": {"ε1": -49, "ε2": 35}, "interband_ε2": {"0.5 eV": 201, "0.75 eV": 158, "1 eV": 108, "1.25 eV": 99, "1.5 eV": 67, "2 eV": 32, "3 eV": 9.2, "5 eV": 1.9}, "plasmonic_quality_−ε1/ε2_at_633_nm": 1.4, "colour_CIELAB": {"L*": 94, "a*": 0, "b*": 0, "C*": 0}, "sunlight_absorbed_by_an_opaque_piece_percent": 15, "daylight_through_a_10_nm_film_percent": 8, "width_of_hyperbolic_range_eV": 0.0, "absorption_of_a_small_sphere_in_water_um2_per_um3": {"400 to 700 nm": 3.8, "700 to 1350 nm": 1.2}, "mean_interband_ε2_from_800_to_2500_nm": 121}, "structure": {"origin_choice": 2, "cell": {"a": 5.921, "c": 7.814}, "sites": [["In", "2c", 0.75, 0.25, 0], ["Ga", "4g", 0.25, 0.25, 0.1624], ["Ga", "8m", 0.0794, 0.9206, 0.3567]], "relaxed_in": "r²SCAN", "starting_structure": "a calculated one from the Alexandria database"}, "ground_state": {"method": "r²SCAN", "program": "dft", "energy_above_hull_meV_per_atom": 75, "magnetic_order": "none"}, "notes_on_the_results": {"notes": ["The free electrons' plasma energy is 6.11 eV (6.2 across c and 5.9 along c). With the transitions between bands, the lowest plasmon lies at 13.26 eV, where the mean ε₁ rises through zero and ε₂, with the free electrons' part, is 0.09.", "The mean ε₂ of the transitions between bands is already over 1 at 0.3 eV, the lowest energy that is looked at, so no onset is given. A clear window, in which it stays under 1 just above the plasmon, is looked for only where the plasmon lies under 5 eV.", "The absorption of a small sphere of it in water has no strong, clear peak between 0.5 and 5 eV, but rises to 42 μm² per μm³ by 5 eV. The sphere's plasmon needs ε₁ near −3.5 and a small ε₂."]}, "run_times": {"this_property": ["r²SCAN single point with independent-particle optics (14 atoms, 216 k-points, 172 bands, k·p interpolation between the k-points): 2.2 min on 4 vCPUs (AMD EPYC)."]}}